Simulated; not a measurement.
{"material": "amorphous Si₀.₇Nb₀.₃O₁.₈₄N₀.₂ on 4H-SiC", "family": "amorphous insulators on GaN and silicon carbide", "design": {"channel": "4H-SiC", "host": "Si", "guest": "Nb", "share": 0.3, "nitrogen": 0.1}, "what": "one periodic stack of amorphous Si₀.₇Nb₀.₃O₁.₈₄N₀.₂ and 4H-SiC(0001), with two interfaces", "formula": "Nb10C120H24N8O73Si144", "method": "Quenched from the melt with the learned potential PET-MAD, and partly relaxed in r²SCAN with the channel's inner planes held. The barriers use this stack's line-up, HSE06 edges for the channel, and dielectric-dependent PBE0 edges for the vibrating glass. The channel is two mirrored halves, whose backs are capped with hydrogen and face each other across a gap.", "check_against_measurements": {"summary": "Barriers for holes were compared with 18 photoemission values from three groups, mostly of simple oxides on GaN. A change of insulator within one group's values was 0.63 eV off, against 1.03 eV for predicting no change, but among the metal oxides alone it was hardly better than predicting no change. Barriers for electrons failed the same check (1.6 eV off, no better than no change), and oxynitrides, the interface's own dipole and the other properties are unchecked.", "properties": {"barrier for holes": {"bar": "missed, with an error in a change of 0.63 eV, where 0.5 was allowed and predicting no change gives 1.03", "least_change_taken_as_resolved": "0.65 eV"}}, "failed": {"barrier for electrons": "an error in a change of 1.63 eV, against a bar of 0.50 and 1.60 for predicting no change"}}, "known_limit": "Against 12 measured cases on GaN and SiC, ten of this method's conduction edges were within about 0.8 eV, as often high as low. MgO's was about 3 eV too low, and that of an oxide of Al and Ti 1.5 eV too high. So a change in the barrier for electrons between insulators was no better than predicting none.", "caveats": ["By our own rule, a cell is partly crystallised if its cations' strongest Bragg peak is over half a perfect crystal's. Glassy ones have 0.15 to 0.4 of it, and some lie between.", "The hybrid's gaps of these glasses can miss those of real films by about 2 eV either way. Silica's is 9.9 eV against a measured 8.9 (Afanas'ev and Stesmans, 2000), and MgO's barriers on GaN are 2.3 eV for holes and 0.1 for electrons, against a measured 1.2 and 2.8 (Supardan and colleagues, 2019)."], "against_photoemission": "This very pair wasn't compared. In the check's SiO₂ on 4H-SiC, the insulator's conduction edge over the channel's valence edge is 0.13 eV above one group's measured value, and the barrier for holes is 0.88 eV above one group's measured value. Nitrogen moves the valence edge, and this design may miss by another amount.", "quench_ps": 13.8, "partly_crystallised": false, "strongest_bragg_peak_of_the_cations": 0.204, "barriers_ev": {"electrons": -0.27, "holes": 3.063}, "r2scan_gap_at_one_k_point_ev": 0.596, "largest_force_left_ev_angstrom": 0.114, "structure_from_learned_potential": {"lattice_angstrom": [[9.228, 5.328, 0.0], [-9.228, 5.328, 0.0], [0.0, 0.0, 45.482]], "sites_fractional": [["Si", 0.9949, 0.5039, 0.603], ["Si", 0.1652, 0.8387, 0.6056], ["Si", 0.9931, 0.0016, 0.6037], ["Si", 0.1641, 0.3392, 0.6027], ["Si", 0.3345, 0.6726, 0.6017], ["Si", 0.3347, 0.1737, 0.6033], ["Si", 0.4995, 0.507, 0.6042], ["Si", 0.6648, 0.8331, 0.6], ["Si", 0.5091, 0.0077, 0.606], ["Si", 0.6658, 0.3402, 0.6033], ["Si", 0.8335, 0.6694, 0.6016], ["Si", 0.8314, 0.1684, 0.6006], ["C", 0.1654, 0.6715, 0.5904], ["C", 0.3363, 0.0035, 0.5917], ["C", 0.1632, 0.1687, 0.5903], ["C", 0.3322, 0.5032, 0.5887], ["C", 0.5001, 0.8395, 0.5882], ["C", 0.4974, 0.3391, 0.5892], ["C", 0.6654, 0.6667, 0.588], ["C", 0.8317, 0.0009, 0.587], ["C", 0.6655, 0.1709, 0.5889], ["C", 0.8333, 0.5042, 0.587], ["C", 0.0013, 0.8394, 0.5897], ["C", 0.9985, 0.3379, 0.5888], ["Si", 0.166, 0.6679, 0.548], ["Si", 0.3343, 0.0003, 0.5486], ["Si", 0.1658, 0.1668, 0.5479], ["Si", 0.3334, 0.5002, 0.5473], ["Si", 0.5, 0.8353, 0.5471], ["Si", 0.4997, 0.3349, 0.5477], ["Si", 0.6661, 0.6656, 0.5469], ["Si", 0.8332, 0.9997, 0.5465], ["Si", 0.6657, 0.1669, 0.5476], ["Si", 0.8332, 0.5003, 0.5469], ["Si", 0.0006, 0.8346, 0.5477], ["Si", 0.9996, 0.3345, 0.5472], ["C", 0.1667, 0.5, 0.5334], ["C", 0.3333, 0.8333, 0.5334], ["C", 0.1667, 1.0, 0.5334], ["C", 0.3333, 0.3333, 0.5334], ["C", 0.5, 0.6667, 0.5334], ["C", 0.5, 0.1667, 0.5334], ["C", 0.6667, 0.5, 0.5334], ["C", 0.8333, 0.8333, 0.5334], ["C", 0.6667, 1.0, 0.5334], ["C", 0.8333, 0.3333, 0.5334], ["C", 0.0, 0.6667, 0.5334], ["C", 0.0, 0.1667, 0.5334], ["Si", 0.1667, 0.5, 0.4918], ["Si", 0.3333, 0.8333, 0.4918], ["Si", 0.1667, 1.0, 0.4918], ["Si", 0.3333, 0.3333, 0.4918], ["Si", 0.5, 0.6667, 0.4918], ["Si", 0.5, 0.1667, 0.4918], ["Si", 0.6667, 0.5, 0.4918], ["Si", 0.8333, 0.8333, 0.4918], ["Si", 0.6667, 1.0, 0.4918], ["Si", 0.8333, 0.3333, 0.4918], ["Si", 0.0, 0.6667, 0.4918], ["Si", 0.0, 0.1667, 0.4918], ["C", 0.1667, 0.6667, 0.4779], ["C", 0.3333, 0.0, 0.4779], ["C", 0.1667, 0.1667, 0.4779], ["C", 0.3333, 0.5, 0.4779], ["C", 0.5, 0.8333, 0.4779], ["C", 0.5, 0.3333, 0.4779], ["C", 0.6667, 0.6667, 0.4779], ["C", 0.8333, 0.0, 0.4779], ["C", 0.6667, 0.1667, 0.4779], ["C", 0.8333, 0.5, 0.4779], ["C", 0.0, 0.8333, 0.4779], ["C", 0.0, 0.3333, 0.4779], ["Si", 0.1667, 0.6667, 0.4364], ["Si", 0.3333, 0.0, 0.4364], ["Si", 0.1667, 0.1667, 0.4364], ["Si", 0.3333, 0.5, 0.4364], ["Si", 0.5, 0.8333, 0.4364], ["Si", 0.5, 0.3333, 0.4364], ["Si", 0.6667, 0.6667, 0.4364], ["Si", 0.8333, 0.0, 0.4364], ["Si", 0.6667, 0.1667, 0.4364], ["Si", 0.8333, 0.5, 0.4364], ["Si", 0.0, 0.8333, 0.4364], ["Si", 0.0, 0.3333, 0.4364], ["C", 1.0, 0.5, 0.4227], ["C", 0.1667, 0.8333, 0.4227], ["C", 0.0, 0.0, 0.4227], ["C", 0.1667, 0.3333, 0.4227], ["C", 0.3333, 0.6667, 0.4227], ["C", 0.3333, 0.1667, 0.4227], ["C", 0.5, 0.5, 0.4227], ["C", 0.6667, 0.8333, 0.4227], ["C", 0.5, 1.0, 0.4227], ["C", 0.6667, 0.3333, 0.4227], ["C", 0.8333, 0.6667, 0.4227], ["C", 0.8333, 0.1667, 0.4227], ["Si", 1.0, 0.5, 0.3811], ["Si", 0.1667, 0.8333, 0.3811], ["Si", 0.0, 0.0, 0.3811], ["Si", 0.1667, 0.3333, 0.3811], ["Si", 0.3333, 0.6667, 0.3811], ["Si", 0.3333, 0.1667, 0.3811], ["Si", 0.5, 0.5, 0.3811], ["Si", 0.6667, 0.8333, 0.3811], ["Si", 0.5, 1.0, 0.3811], ["Si", 0.6667, 0.3333, 0.3811], ["Si", 0.8333, 0.6667, 0.3811], ["Si", 0.8333, 0.1667, 0.3811], ["C", 0.1667, 0.6667, 0.3672], ["C", 0.3333, 0.0, 0.3672], ["C", 0.1667, 0.1667, 0.3672], ["C", 0.3333, 0.5, 0.3672], ["C", 0.5, 0.8333, 0.3672], ["C", 0.5, 0.3333, 0.3672], ["C", 0.6667, 0.6667, 0.3672], ["C", 0.8333, 0.0, 0.3672], ["C", 0.6667, 0.1667, 0.3672], ["C", 0.8333, 0.5, 0.3672], ["C", 0.0, 0.8333, 0.3672], ["C", 0.0, 0.3333, 0.3672], ["H", 0.1667, 0.6667, 0.3437], ["H", 0.3333, 0.0, 0.3437], ["H", 0.1667, 0.1667, 0.3437], ["H", 0.3333, 0.5, 0.3437], ["H", 0.5, 0.8333, 0.3437], ["H", 0.5, 0.3333, 0.3437], ["H", 0.6667, 0.6667, 0.3437], ["H", 0.8333, 0.0, 0.3437], ["H", 0.6667, 0.1667, 0.3437], ["H", 0.8333, 0.5, 0.3437], ["H", 0.0, 0.8333, 0.3437], ["H", 0.0, 0.3333, 0.3437], ["Si", 0.0007, 0.494, 0.9997], ["Si", 0.1644, 0.84, 0.0003], ["Si", 0.9945, 0.0088, 0.9979], ["Si", 0.1715, 0.337, 0.0014], ["Si", 0.334, 0.668, 0.002], ["Si", 0.3332, 0.1671, 0.0003], ["Si", 0.5009, 0.4992, 0.999], ["Si", 0.6628, 0.8302, 0.0009], ["Si", 0.4971, 0.995, 0.9997], ["Si", 0.6667, 0.3348, 0.999], ["Si", 0.8397, 0.6673, 0.001], ["Si", 0.8252, 0.1604, 0.0003], ["C", 0.1635, 0.6675, 0.0128], ["C", 0.3336, 0.9995, 0.0136], ["C", 0.1643, 0.1671, 0.0135], ["C", 0.3351, 0.502, 0.0147], ["C", 0.4996, 0.833, 0.0156], ["C", 0.5017, 0.3337, 0.014], ["C", 0.6695, 0.6659, 0.013], ["C", 0.8288, 0.9979, 0.0141], ["C", 0.6625, 0.1659, 0.0129], ["C", 0.8353, 0.4976, 0.0136], ["C", 0.999, 0.8412, 0.0136], ["C", 0.998, 0.3281, 0.0137], ["Si", 0.1657, 0.6668, 0.0551], ["Si", 0.3337, 0.9999, 0.0552], ["Si", 0.1658, 0.1663, 0.0552], ["Si", 0.334, 0.5002, 0.0557], ["Si", 0.5001, 0.8335, 0.0561], ["Si", 0.5007, 0.3335, 0.0551], ["Si", 0.667, 0.6663, 0.055], ["Si", 0.8329, 0.9995, 0.0555], ["Si", 0.6655, 0.1665, 0.055], ["Si", 0.8335, 0.4991, 0.0553], ["Si", 0.9998, 0.8357, 0.0552], ["Si", 0.9995, 0.3322, 0.0554], ["C", 0.1667, 0.5, 0.0691], ["C", 0.3333, 0.8333, 0.0691], ["C", 0.1667, 1.0, 0.0691], ["C", 0.3333, 0.3333, 0.0691], ["C", 0.5, 0.6667, 0.0691], ["C", 0.5, 0.1667, 0.0691], ["C", 0.6667, 0.5, 0.0691], ["C", 0.8333, 0.8333, 0.0691], ["C", 0.6667, 1.0, 0.0691], ["C", 0.8333, 0.3333, 0.0691], ["C", 0.0, 0.6667, 0.0691], ["C", 0.0, 0.1667, 0.0691], ["Si", 0.1667, 0.5, 0.1107], ["Si", 0.3333, 0.8333, 0.1107], ["Si", 0.1667, 1.0, 0.1107], ["Si", 0.3333, 0.3333, 0.1107], ["Si", 0.5, 0.6667, 0.1107], ["Si", 0.5, 0.1667, 0.1107], ["Si", 0.6667, 0.5, 0.1107], ["Si", 0.8333, 0.8333, 0.1107], ["Si", 0.6667, 1.0, 0.1107], ["Si", 0.8333, 0.3333, 0.1107], ["Si", 0.0, 0.6667, 0.1107], ["Si", 0.0, 0.1667, 0.1107], ["C", 0.1667, 0.6667, 0.1246], ["C", 0.3333, 0.0, 0.1246], ["C", 0.1667, 0.1667, 0.1246], ["C", 0.3333, 0.5, 0.1246], ["C", 0.5, 0.8333, 0.1246], ["C", 0.5, 0.3333, 0.1246], ["C", 0.6667, 0.6667, 0.1246], ["C", 0.8333, 0.0, 0.1246], ["C", 0.6667, 0.1667, 0.1246], ["C", 0.8333, 0.5, 0.1246], ["C", 0.0, 0.8333, 0.1246], ["C", 0.0, 0.3333, 0.1246], ["Si", 0.1667, 0.6667, 0.1661], ["Si", 0.3333, 0.0, 0.1661], ["Si", 0.1667, 0.1667, 0.1661], ["Si", 0.3333, 0.5, 0.1661], ["Si", 0.5, 0.8333, 0.1661], ["Si", 0.5, 0.3333, 0.1661], ["Si", 0.6667, 0.6667, 0.1661], ["Si", 0.8333, 0.0, 0.1661], ["Si", 0.6667, 0.1667, 0.1661], ["Si", 0.8333, 0.5, 0.1661], ["Si", 0.0, 0.8333, 0.1661], ["Si", 0.0, 0.3333, 0.1661], ["C", 1.0, 0.5, 0.1798], ["C", 0.1667, 0.8333, 0.1798], ["C", 0.0, 0.0, 0.1798], ["C", 0.1667, 0.3333, 0.1798], ["C", 0.3333, 0.6667, 0.1798], ["C", 0.3333, 0.1667, 0.1798], ["C", 0.5, 0.5, 0.1798], ["C", 0.6667, 0.8333, 0.1798], ["C", 0.5, 1.0, 0.1798], ["C", 0.6667, 0.3333, 0.1798], ["C", 0.8333, 0.6667, 0.1798], ["C", 0.8333, 0.1667, 0.1798], ["Si", 1.0, 0.5, 0.2214], ["Si", 0.1667, 0.8333, 0.2214], ["Si", 0.0, 0.0, 0.2214], ["Si", 0.1667, 0.3333, 0.2214], ["Si", 0.3333, 0.6667, 0.2214], ["Si", 0.3333, 0.1667, 0.2214], ["Si", 0.5, 0.5, 0.2214], ["Si", 0.6667, 0.8333, 0.2214], ["Si", 0.5, 1.0, 0.2214], ["Si", 0.6667, 0.3333, 0.2214], ["Si", 0.8333, 0.6667, 0.2214], ["Si", 0.8333, 0.1667, 0.2214], ["C", 0.1667, 0.6667, 0.2353], ["C", 0.3333, 0.0, 0.2353], ["C", 0.1667, 0.1667, 0.2353], ["C", 0.3333, 0.5, 0.2353], ["C", 0.5, 0.8333, 0.2353], ["C", 0.5, 0.3333, 0.2353], ["C", 0.6667, 0.6667, 0.2353], ["C", 0.8333, 0.0, 0.2353], ["C", 0.6667, 0.1667, 0.2353], ["C", 0.8333, 0.5, 0.2353], ["C", 0.0, 0.8333, 0.2353], ["C", 0.0, 0.3333, 0.2353], ["H", 0.1667, 0.6667, 0.2588], ["H", 0.3333, 0.0, 0.2588], ["H", 0.1667, 0.1667, 0.2588], ["H", 0.3333, 0.5, 0.2588], ["H", 0.5, 0.8333, 0.2588], ["H", 0.5, 0.3333, 0.2588], ["H", 0.6667, 0.6667, 0.2588], ["H", 0.8333, 0.0, 0.2588], ["H", 0.6667, 0.1667, 0.2588], ["H", 0.8333, 0.5, 0.2588], ["H", 0.0, 0.8333, 0.2588], ["H", 0.0, 0.3333, 0.2588], ["O", 0.1893, 0.5264, 0.9184], ["O", 0.0635, 0.0892, 0.8632], ["O", 0.0321, 0.8211, 0.6968], ["O", 0.683, 0.3442, 0.9629], ["O", 0.7763, 0.5358, 0.9156], ["Si", 0.3948, 0.793, 0.7028], ["O", 0.5342, 0.0175, 0.6425], ["O", 0.9767, 0.5111, 0.6389], ["N", 0.4614, 0.7026, 0.8549], ["O", 0.4762, 0.4374, 0.8614], ["O", 0.7405, 0.0027, 0.6813], ["O", 0.4767, 0.7144, 0.687], ["O", 0.6417, 0.829, 0.9648], ["Nb", 0.582, 0.8087, 0.8093], ["O", 0.3199, 0.1718, 0.8333], ["Nb", 0.9538, 0.9131, 0.8466], ["Si", 0.4482, 0.8092, 0.8828], ["O", 0.2335, 0.2559, 0.6838], ["O", 0.0655, 0.6831, 0.922], ["O", 0.4293, 0.1014, 0.766], ["Si", 0.0146, 0.808, 0.7322], ["N", 0.4914, 0.4892, 0.9623], ["O", 0.2428, 0.7648, 0.6888], ["Nb", 0.6007, 0.6352, 0.8607], ["O", 0.7531, 0.3968, 0.8436], ["Si", 0.0943, 0.4073, 0.9431], ["Si", 0.5023, 0.6919, 0.6525], ["O", 0.1408, 0.3587, 0.7406], ["O", 0.8039, 0.5063, 0.685], ["Nb", 0.3492, 0.9004, 0.7665], ["O", 0.1997, 0.4914, 0.6917], ["O", 0.9653, 0.4545, 0.7295], ["N", 0.7526, 0.8964, 0.8501], ["O", 0.0196, 0.5178, 0.8771], ["O", 0.2297, 0.8983, 0.8006], ["Si", 0.745, 0.0092, 0.8761], ["O", 0.9312, 0.822, 0.9216], ["O", 0.2836, 0.0349, 0.6853], ["O", 0.0131, 0.4715, 0.9637], ["N", 0.6633, 0.8304, 0.6378], ["O", 0.9595, 0.9956, 0.6401], ["O", 0.6845, 0.6366, 0.8209], ["Si", 0.9099, 0.967, 0.7754], ["Nb", 0.3785, 0.2059, 0.7947], ["O", 0.4938, 0.3064, 0.6886], ["O", 0.9632, 0.1384, 0.7741], ["Nb", 0.3745, 0.3246, 0.9403], ["O", 0.1566, 0.8452, 0.6417], ["O", 0.694, 0.2199, 0.6862], ["O", 0.7493, 0.2936, 0.9089], ["N", 0.6756, 0.363, 0.639], ["O", 0.4809, 0.7922, 0.917], ["O", 0.8413, 0.1794, 0.864], ["Si", 0.8074, 0.9899, 0.6504], ["O", 0.3791, 0.7779, 0.7391], ["Si", 0.826, 0.5098, 0.6496], ["Si", 0.4932, 0.8186, 0.9515], ["Si", 0.15, 0.3382, 0.6731], ["O", 0.4317, 0.611, 0.7998], ["Si", 0.6213, 0.057, 0.6752], ["O", 0.1502, 0.8558, 0.9644], ["O", 0.5507, 0.3691, 0.7988], ["O", 0.9735, 0.0319, 0.9614], ["O", 0.9819, 0.9485, 0.8062], ["O", 0.1845, 0.6674, 0.8282], ["O", 0.2474, 0.2541, 0.7786], ["O", 0.4929, 0.9646, 0.9637], ["O", 0.9674, 0.9182, 0.7475], ["Si", 0.1152, 0.2883, 0.772], ["Si", 0.1785, 0.8657, 0.6772], ["O", 0.8737, 0.6655, 0.966], ["Si", 0.7973, 0.689, 0.9046], ["Nb", 0.2644, 0.2781, 0.8642], ["Si", 0.0633, 0.3978, 0.7145], ["O", 0.8062, 0.1395, 0.9644], ["O", 0.3494, 0.6824, 0.9662], ["Si", 0.6599, 0.3478, 0.6929], ["O", 0.6794, 0.3713, 0.7292], ["N", 0.3214, 0.1692, 0.9638], ["Nb", 0.2589, 0.5434, 0.8223], ["O", 0.1689, 0.8423, 0.7462], ["O", 0.6376, 0.6723, 0.9023], ["O", 0.1024, 0.8563, 0.8518], ["O", 0.9934, 0.2581, 0.9252], ["O", 0.2515, 0.2882, 0.9038], ["N", 0.2037, 0.402, 0.8514], ["O", 0.8867, 0.649, 0.742], ["Si", 0.6743, 0.3722, 0.9283], ["O", 0.3385, 0.1889, 0.6385], ["O", 0.5, 0.966, 0.6997], ["Si", 0.0098, 0.7617, 0.9441], ["Si", 0.8366, 0.4787, 0.7422], ["O", 0.8428, 0.663, 0.6373], ["Si", 0.122, 0.7774, 0.8235], ["Si", 0.3408, 0.198, 0.6738], ["O", 0.1568, 0.3516, 0.6382], ["Si", 0.1448, 0.6293, 0.9004], ["O", 0.3591, 0.6851, 0.6372], ["O", 0.8005, 0.0067, 0.9104], ["O", 0.7366, 0.8774, 0.7808], ["O", 0.8287, 0.1422, 0.6358], ["O", 0.9536, 0.6681, 0.8131], ["O", 0.1846, 0.3564, 0.9646], ["Nb", 0.7604, 0.5115, 0.8105], ["O", 0.5762, 0.9765, 0.8764], ["O", 0.8131, 0.4419, 0.7779], ["N", 0.482, 0.893, 0.7978], ["O", 0.4967, 0.5423, 0.6402], ["Nb", 0.8432, 0.3487, 0.8734], ["O", 0.9922, 0.2626, 0.6908], ["O", 0.278, 0.7635, 0.884], ["Si", 0.8912, 0.0971, 0.9399], ["O", 0.8324, 0.7097, 0.8693], ["O", 0.5158, 0.3064, 0.9155], ["O", 0.1231, 0.4083, 0.795]]}, "structure_after_r2scan": {"lattice_angstrom": [[9.228, 5.328, 0.0], [-9.228, 5.328, 0.0], [0.0, 0.0, 45.482]], "sites_fractional": [["Si", 0.9978, 0.5029, 0.6023], ["Si", 0.1661, 0.8371, 0.6046], ["Si", 0.9936, 0.0003, 0.6032], ["Si", 0.1662, 0.3379, 0.6022], ["Si", 0.3353, 0.6704, 0.6012], ["Si", 0.3337, 0.1704, 0.6027], ["Si", 0.4997, 0.5048, 0.6031], ["Si", 0.6652, 0.8311, 0.5995], ["Si", 0.5074, 0.0039, 0.6057], ["Si", 0.6654, 0.3372, 0.6046], ["Si", 0.8343, 0.6689, 0.6011], ["Si", 0.8313, 0.1664, 0.6005], ["C", 0.1669, 0.6704, 0.59], ["C", 0.3363, 0.0019, 0.5913], ["C", 0.1638, 0.1675, 0.5901], ["C", 0.3326, 0.5017, 0.5882], ["C", 0.5004, 0.8377, 0.588], ["C", 0.4987, 0.3367, 0.5896], ["C", 0.6666, 0.6654, 0.5876], ["C", 0.8319, 0.9998, 0.5869], ["C", 0.6654, 0.1697, 0.5895], ["C", 0.8324, 0.5012, 0.5877], ["C", 0.0017, 0.8381, 0.5895], ["C", 0.9992, 0.3359, 0.589], ["Si", 0.1665, 0.6676, 0.5477], ["Si", 0.3345, 1.0, 0.5483], ["Si", 0.1657, 0.1664, 0.5477], ["Si", 0.3334, 0.4999, 0.5471], ["Si", 0.5001, 0.8351, 0.547], ["Si", 0.5002, 0.3345, 0.5478], ["Si", 0.6664, 0.6655, 0.5467], ["Si", 0.8331, 0.9995, 0.5464], ["Si", 0.6656, 0.1669, 0.5477], ["Si", 0.8327, 0.4995, 0.547], ["Si", 0.0006, 0.8345, 0.5476], ["Si", 0.9996, 0.334, 0.5472], ["C", 0.1667, 0.5, 0.5334], ["C", 0.3333, 0.8333, 0.5334], ["C", 0.1667, 1.0, 0.5334], ["C", 0.3333, 0.3333, 0.5334], ["C", 0.5, 0.6667, 0.5334], ["C", 0.5, 0.1667, 0.5334], ["C", 0.6667, 0.5, 0.5334], ["C", 0.8333, 0.8333, 0.5334], ["C", 0.6667, 1.0, 0.5334], ["C", 0.8333, 0.3333, 0.5334], ["C", 0.0, 0.6667, 0.5334], ["C", 0.0, 0.1667, 0.5334], ["Si", 0.1667, 0.5, 0.4918], ["Si", 0.3333, 0.8333, 0.4918], ["Si", 0.1667, 1.0, 0.4918], ["Si", 0.3333, 0.3333, 0.4918], ["Si", 0.5, 0.6667, 0.4918], ["Si", 0.5, 0.1667, 0.4918], ["Si", 0.6667, 0.5, 0.4918], ["Si", 0.8333, 0.8333, 0.4918], ["Si", 0.6667, 1.0, 0.4918], ["Si", 0.8333, 0.3333, 0.4918], ["Si", 0.0, 0.6667, 0.4918], ["Si", 0.0, 0.1667, 0.4918], ["C", 0.1667, 0.6667, 0.4779], ["C", 0.3333, 0.0, 0.4779], ["C", 0.1667, 0.1667, 0.4779], ["C", 0.3333, 0.5, 0.4779], ["C", 0.5, 0.8333, 0.4779], ["C", 0.5, 0.3333, 0.4779], ["C", 0.6667, 0.6667, 0.4779], ["C", 0.8333, 0.0, 0.4779], ["C", 0.6667, 0.1667, 0.4779], ["C", 0.8333, 0.5, 0.4779], ["C", 0.0, 0.8333, 0.4779], ["C", 0.0, 0.3333, 0.4779], ["Si", 0.1667, 0.6667, 0.4364], ["Si", 0.3333, 0.0, 0.4364], ["Si", 0.1667, 0.1667, 0.4364], ["Si", 0.3333, 0.5, 0.4364], ["Si", 0.5, 0.8333, 0.4364], ["Si", 0.5, 0.3333, 0.4364], ["Si", 0.6667, 0.6667, 0.4364], ["Si", 0.8333, 0.0, 0.4364], ["Si", 0.6667, 0.1667, 0.4364], ["Si", 0.8333, 0.5, 0.4364], ["Si", 0.0, 0.8333, 0.4364], ["Si", 0.0, 0.3333, 0.4364], ["C", 1.0, 0.5, 0.4227], ["C", 0.1667, 0.8333, 0.4227], ["C", 0.0, 0.0, 0.4227], ["C", 0.1667, 0.3333, 0.4227], ["C", 0.3333, 0.6667, 0.4227], ["C", 0.3333, 0.1667, 0.4227], ["C", 0.5, 0.5, 0.4227], ["C", 0.6667, 0.8333, 0.4227], ["C", 0.5, 1.0, 0.4227], ["C", 0.6667, 0.3333, 0.4227], ["C", 0.8333, 0.6667, 0.4227], ["C", 0.8333, 0.1667, 0.4227], ["Si", 1.0, 0.5, 0.3811], ["Si", 0.1667, 0.8333, 0.3811], ["Si", 0.0, 0.0, 0.3811], ["Si", 0.1667, 0.3333, 0.3811], ["Si", 0.3333, 0.6667, 0.3811], ["Si", 0.3333, 0.1667, 0.3811], ["Si", 0.5, 0.5, 0.3811], ["Si", 0.6667, 0.8333, 0.3811], ["Si", 0.5, 1.0, 0.3811], ["Si", 0.6667, 0.3333, 0.3811], ["Si", 0.8333, 0.6667, 0.3811], ["Si", 0.8333, 0.1667, 0.3811], ["C", 0.1667, 0.6667, 0.3672], ["C", 0.3333, 0.0, 0.3672], ["C", 0.1667, 0.1667, 0.3672], ["C", 0.3333, 0.5, 0.3672], ["C", 0.5, 0.8333, 0.3672], ["C", 0.5, 0.3333, 0.3672], ["C", 0.6667, 0.6667, 0.3672], ["C", 0.8333, 0.0, 0.3672], ["C", 0.6667, 0.1667, 0.3672], ["C", 0.8333, 0.5, 0.3672], ["C", 0.0, 0.8333, 0.3672], ["C", 0.0, 0.3333, 0.3672], ["H", 0.1667, 0.6667, 0.3437], ["H", 0.3333, 0.0, 0.3437], ["H", 0.1667, 0.1667, 0.3437], ["H", 0.3333, 0.5, 0.3437], ["H", 0.5, 0.8333, 0.3437], ["H", 0.5, 0.3333, 0.3437], ["H", 0.6667, 0.6667, 0.3437], ["H", 0.8333, 0.0, 0.3437], ["H", 0.6667, 0.1667, 0.3437], ["H", 0.8333, 0.5, 0.3437], ["H", 0.0, 0.8333, 0.3437], ["H", 0.0, 0.3333, 0.3437], ["Si", 0.0012, 0.4913, 0.9996], ["Si", 0.1659, 0.8371, 0.0003], ["Si", 0.9956, 0.0047, 0.9983], ["Si", 0.1715, 0.3337, 0.0017], ["Si", 0.3346, 0.6654, 0.0019], ["Si", 0.3338, 0.165, 0.0001], ["Si", 0.501, 0.496, 0.9988], ["Si", 0.6643, 0.8278, 0.0011], ["Si", 0.4982, 0.992, 0.9993], ["Si", 0.6669, 0.3308, 0.9993], ["Si", 0.8409, 0.6641, 0.0006], ["Si", 0.8264, 0.1576, 0.0003], ["C", 0.1642, 0.665, 0.0126], ["C", 0.3349, 0.9977, 0.0133], ["C", 0.1651, 0.1645, 0.0136], ["C", 0.3353, 0.4996, 0.0146], ["C", 0.5003, 0.8305, 0.0155], ["C", 0.5022, 0.3311, 0.0139], ["C", 0.6706, 0.6633, 0.0127], ["C", 0.83, 0.9956, 0.0142], ["C", 0.6634, 0.1628, 0.0128], ["C", 0.8356, 0.4947, 0.0134], ["C", 1.0, 0.8379, 0.0134], ["C", 0.9985, 0.3258, 0.0136], ["Si", 0.1658, 0.6663, 0.055], ["Si", 0.3341, 0.9997, 0.0551], ["Si", 0.1658, 0.1658, 0.0552], ["Si", 0.3342, 0.4999, 0.0557], ["Si", 0.5001, 0.8332, 0.0561], ["Si", 0.5007, 0.333, 0.0551], ["Si", 0.6674, 0.6658, 0.0549], ["Si", 0.833, 0.999, 0.0555], ["Si", 0.6654, 0.1657, 0.055], ["Si", 0.8335, 0.4986, 0.0552], ["Si", 0.9998, 0.8351, 0.0552], ["Si", 0.9994, 0.3317, 0.0554], ["C", 0.1667, 0.5, 0.0691], ["C", 0.3333, 0.8333, 0.0691], ["C", 0.1667, 1.0, 0.0691], ["C", 0.3333, 0.3333, 0.0691], ["C", 0.5, 0.6667, 0.0691], ["C", 0.5, 0.1667, 0.0691], ["C", 0.6667, 0.5, 0.0691], ["C", 0.8333, 0.8333, 0.0691], ["C", 0.6667, 1.0, 0.0691], ["C", 0.8333, 0.3333, 0.0691], ["C", 0.0, 0.6667, 0.0691], ["C", 0.0, 0.1667, 0.0691], ["Si", 0.1667, 0.5, 0.1107], ["Si", 0.3333, 0.8333, 0.1107], ["Si", 0.1667, 1.0, 0.1107], ["Si", 0.3333, 0.3333, 0.1107], ["Si", 0.5, 0.6667, 0.1107], ["Si", 0.5, 0.1667, 0.1107], ["Si", 0.6667, 0.5, 0.1107], ["Si", 0.8333, 0.8333, 0.1107], ["Si", 0.6667, 1.0, 0.1107], ["Si", 0.8333, 0.3333, 0.1107], ["Si", 0.0, 0.6667, 0.1107], ["Si", 0.0, 0.1667, 0.1107], ["C", 0.1667, 0.6667, 0.1246], ["C", 0.3333, 0.0, 0.1246], ["C", 0.1667, 0.1667, 0.1246], ["C", 0.3333, 0.5, 0.1246], ["C", 0.5, 0.8333, 0.1246], ["C", 0.5, 0.3333, 0.1246], ["C", 0.6667, 0.6667, 0.1246], ["C", 0.8333, 0.0, 0.1246], ["C", 0.6667, 0.1667, 0.1246], ["C", 0.8333, 0.5, 0.1246], ["C", 0.0, 0.8333, 0.1246], ["C", 0.0, 0.3333, 0.1246], ["Si", 0.1667, 0.6667, 0.1661], ["Si", 0.3333, 0.0, 0.1661], ["Si", 0.1667, 0.1667, 0.1661], ["Si", 0.3333, 0.5, 0.1661], ["Si", 0.5, 0.8333, 0.1661], ["Si", 0.5, 0.3333, 0.1661], ["Si", 0.6667, 0.6667, 0.1661], ["Si", 0.8333, 0.0, 0.1661], ["Si", 0.6667, 0.1667, 0.1661], ["Si", 0.8333, 0.5, 0.1661], ["Si", 0.0, 0.8333, 0.1661], ["Si", 0.0, 0.3333, 0.1661], ["C", 1.0, 0.5, 0.1798], ["C", 0.1667, 0.8333, 0.1798], ["C", 0.0, 0.0, 0.1798], ["C", 0.1667, 0.3333, 0.1798], ["C", 0.3333, 0.6667, 0.1798], ["C", 0.3333, 0.1667, 0.1798], ["C", 0.5, 0.5, 0.1798], ["C", 0.6667, 0.8333, 0.1798], ["C", 0.5, 1.0, 0.1798], ["C", 0.6667, 0.3333, 0.1798], ["C", 0.8333, 0.6667, 0.1798], ["C", 0.8333, 0.1667, 0.1798], ["Si", 1.0, 0.5, 0.2214], ["Si", 0.1667, 0.8333, 0.2214], ["Si", 0.0, 0.0, 0.2214], ["Si", 0.1667, 0.3333, 0.2214], ["Si", 0.3333, 0.6667, 0.2214], ["Si", 0.3333, 0.1667, 0.2214], ["Si", 0.5, 0.5, 0.2214], ["Si", 0.6667, 0.8333, 0.2214], ["Si", 0.5, 1.0, 0.2214], ["Si", 0.6667, 0.3333, 0.2214], ["Si", 0.8333, 0.6667, 0.2214], ["Si", 0.8333, 0.1667, 0.2214], ["C", 0.1667, 0.6667, 0.2353], ["C", 0.3333, 0.0, 0.2353], ["C", 0.1667, 0.1667, 0.2353], ["C", 0.3333, 0.5, 0.2353], ["C", 0.5, 0.8333, 0.2353], ["C", 0.5, 0.3333, 0.2353], ["C", 0.6667, 0.6667, 0.2353], ["C", 0.8333, 0.0, 0.2353], ["C", 0.6667, 0.1667, 0.2353], ["C", 0.8333, 0.5, 0.2353], ["C", 0.0, 0.8333, 0.2353], ["C", 0.0, 0.3333, 0.2353], ["H", 0.1667, 0.6667, 0.2588], ["H", 0.3333, 0.0, 0.2588], ["H", 0.1667, 0.1667, 0.2588], ["H", 0.3333, 0.5, 0.2588], ["H", 0.5, 0.8333, 0.2588], ["H", 0.5, 0.3333, 0.2588], ["H", 0.6667, 0.6667, 0.2588], ["H", 0.8333, 0.0, 0.2588], ["H", 0.6667, 0.1667, 0.2588], ["H", 0.8333, 0.5, 0.2588], ["H", 0.0, 0.8333, 0.2588], ["H", 0.0, 0.3333, 0.2588], ["O", 0.1944, 0.5154, 0.919], ["O", 0.0806, 0.0555, 0.8636], ["O", 0.0341, 0.8168, 0.695], ["O", 0.6819, 0.3335, 0.9631], ["O", 0.7867, 0.5145, 0.9157], ["Si", 0.3885, 0.7719, 0.7014], ["O", 0.5283, 0.0083, 0.6427], ["O", 0.9835, 0.5126, 0.6383], ["N", 0.4699, 0.6782, 0.8555], ["O", 0.4874, 0.4109, 0.8599], ["O", 0.7372, 0.9944, 0.6811], ["O", 0.4743, 0.6974, 0.6862], ["O", 0.6444, 0.8254, 0.965], ["Nb", 0.5901, 0.786, 0.8094], ["O", 0.3221, 0.1433, 0.8295], ["Nb", 0.964, 0.8818, 0.8471], ["Si", 0.4565, 0.7881, 0.8826], ["O", 0.2191, 0.2326, 0.6832], ["O", 0.078, 0.6815, 0.9214], ["O", 0.4248, 0.0711, 0.7697], ["Si", 0.0198, 0.8047, 0.7305], ["N", 0.4911, 0.4847, 0.9619], ["O", 0.2397, 0.7511, 0.6871], ["Nb", 0.6089, 0.6103, 0.8603], ["O", 0.7484, 0.3539, 0.8433], ["Si", 0.0929, 0.3986, 0.9434], ["Si", 0.5045, 0.6851, 0.6514], ["O", 0.0759, 0.2861, 0.7388], ["O", 0.8137, 0.5048, 0.6846], ["Nb", 0.341, 0.8663, 0.7649], ["O", 0.1984, 0.469, 0.6952], ["O", 0.962, 0.4455, 0.7274], ["N", 0.7686, 0.8752, 0.8515], ["O", 0.0167, 0.4958, 0.8793], ["O", 0.2081, 0.8049, 0.7962], ["Si", 0.7554, 0.9896, 0.8763], ["O", 0.9348, 0.8076, 0.9205], ["O", 0.2906, 0.0269, 0.6847], ["O", 0.0137, 0.4665, 0.9634], ["N", 0.6639, 0.8261, 0.6374], ["O", 0.9593, 0.9944, 0.6397], ["O", 0.7018, 0.6137, 0.8218], ["Si", 0.9183, 0.944, 0.7777], ["Nb", 0.3808, 0.1943, 0.7916], ["O", 0.4895, 0.3056, 0.6864], ["O", 0.9737, 0.1145, 0.7833], ["Nb", 0.3737, 0.321, 0.9402], ["O", 0.1594, 0.8417, 0.6408], ["O", 0.6812, 0.2052, 0.6863], ["O", 0.7343, 0.2624, 0.9088], ["N", 0.6819, 0.3633, 0.6413], ["O", 0.4905, 0.7812, 0.9171], ["O", 0.8519, 0.1609, 0.8645], ["Si", 0.8064, 0.9863, 0.65], ["O", 0.3662, 0.7446, 0.7376], ["Si", 0.8371, 0.5149, 0.6493], ["Si", 0.4963, 0.8137, 0.9515], ["Si", 0.1483, 0.3271, 0.6724], ["O", 0.453, 0.5842, 0.8008], ["Si", 0.6136, 0.0432, 0.6754], ["O", 0.1549, 0.8526, 0.9643], ["O", 0.5516, 0.3571, 0.797], ["O", 0.9755, 0.0247, 0.9615], ["O", 0.9851, 0.9, 0.806], ["O", 0.1875, 0.6198, 0.8336], ["O", 0.2519, 0.2407, 0.7732], ["O", 0.4947, 0.96, 0.9632], ["O", 0.9763, 0.9149, 0.7472], ["Si", 0.1098, 0.2625, 0.7712], ["Si", 0.182, 0.8589, 0.6759], ["O", 0.8794, 0.6605, 0.9656], ["Si", 0.8044, 0.6666, 0.9047], ["Nb", 0.2774, 0.2492, 0.8637], ["Si", 0.0437, 0.37, 0.713], ["O", 0.8084, 0.1339, 0.9644], ["O", 0.3512, 0.6789, 0.966], ["Si", 0.6578, 0.3439, 0.6871], ["O", 0.6745, 0.3692, 0.7251], ["N", 0.3218, 0.1662, 0.9634], ["Nb", 0.274, 0.5152, 0.8211], ["O", 0.1812, 0.848, 0.7424], ["O", 0.6431, 0.646, 0.9018], ["O", 0.1125, 0.8214, 0.8498], ["O", 0.9917, 0.2505, 0.925], ["O", 0.2553, 0.2755, 0.9022], ["N", 0.2108, 0.3591, 0.8466], ["O", 0.8959, 0.6454, 0.741], ["Si", 0.6722, 0.3532, 0.9284], ["O", 0.3359, 0.18, 0.6381], ["O", 0.4951, 0.9457, 0.7004], ["Si", 0.0171, 0.7549, 0.944], ["Si", 0.8313, 0.4714, 0.7384], ["O", 0.8444, 0.6624, 0.637], ["Si", 0.119, 0.7198, 0.8248], ["Si", 0.3367, 0.1879, 0.6731], ["O", 0.167, 0.3533, 0.6381], ["Si", 0.1497, 0.6164, 0.9005], ["O", 0.3614, 0.6802, 0.6367], ["O", 0.8064, 0.9937, 0.911], ["O", 0.7446, 0.8561, 0.7813], ["O", 0.8248, 0.1369, 0.6357], ["O", 0.953, 0.6078, 0.8161], ["O", 0.1835, 0.3483, 0.9646], ["Nb", 0.7573, 0.4744, 0.81], ["O", 0.5853, 0.9534, 0.8746], ["O", 0.8054, 0.4264, 0.7744], ["N", 0.4845, 0.8598, 0.7962], ["O", 0.4993, 0.537, 0.6392], ["Nb", 0.8426, 0.3232, 0.8749], ["O", 0.9815, 0.255, 0.6856], ["O", 0.2868, 0.7451, 0.8837], ["Si", 0.8926, 0.0887, 0.9403], ["O", 0.8422, 0.6827, 0.8696], ["O", 0.5159, 0.3014, 0.9155], ["O", 0.1445, 0.4044, 0.7906]]}, "definitions": "The barrier for holes is the channel's valence edge less the insulator's, and that for electrons is the insulator's conduction edge less the channel's. By our own rule, the glass's valence edge passes over one filled level for every 20 anions, which in oxides usually puts it 0.2 to 0.7 eV under the highest, and with nitrogen can put it further. Its conduction edge passes over up to as many empty levels that are spread over fewer than ten atoms.", "run_times": ["r²SCAN and HSE06 on the channel's crystal (8 atoms): 8 s on 16 vCPUs (Intel Xeon).", "melt, quench and vibrations of the glass with PET-MAD, 6 runs (110 atoms): 2,064 to 2,409 s each on 4 vCPUs (AMD EPYC).", "r²SCAN relaxation of the glass in the DFT code, 6 runs (110 atoms): 165 to 883 s each on 16 vCPUs (AMD EPYC, Intel Xeon).", "levels of the glass in the DFT code, once with HSE06 and twice with dielectric-dependent PBE0, 6 runs (110 atoms): 174 to 503 s each on 16 vCPUs (AMD EPYC, Intel Xeon).", "melt and quench of the insulator on the channel with PET-MAD, 10 runs (283 atoms): 642 to 3,056 s each on 16 vCPUs (AMD EPYC, Intel Xeon).", "r²SCAN relaxation of the stack in the DFT code, 10 runs (379 atoms): 185 to 253 s each on 16 vCPUs (AMD EPYC)."]}